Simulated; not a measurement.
{"series": "Core levels of the products of the adsorption of compounds of Al on fluorinated monoclinic HfO₂(-111), with 18.3 F per nm²", "what_changes": "the ligands", "about": "These values are gathered from the members' own records, and the series may have further members that aren't given here. A pair of members is compared in the methods that have both. The methods disagree on it if two put it in opposite orders, each by more than any stated margin, and it's otherwise too close to tell if one is within that margin. Signs are counted likewise. A percentage is null where the mean size is within the margin. Agreement between methods doesn't show that they're right.", "quantities": [{"quantity": "Al 2p3/2 binding energy from the clean face's vacuum level, in eV", "methods_and_checks": ["Plane-wave PAW DFT in VASP 6.6.1, as the difference of total energies with and without a core hole, corrected on a surface for the hole's periodic images. Each functional takes the same structure, which r²SCAN+rVV10 in our DFT code relaxed, mostly from a learned potential's proposal. Each element's binding energies are tied to one measured line, so the functionals' agreement on their size shows little, and it's their changes between members that test them. The runs have a frozen core, and on our test molecules r²SCAN's 2p shifts of Al, Si, P and S were on average 6 to 7% larger than all-electron PySCF's, by up to 0.6 eV, and some metals' were off by as large a share or more. A small shift whose initial- and final-state parts nearly cancel can be off by a larger one. A member with unlike atoms of an element gives the sort that its note names. Unless the quantity names an element, that atom can be of another element from one member to the next, as the one that binds comes first. Outside metals each face has its own zero, its vacuum level, so a change of binding energy between faces includes that of their potentials, and spectra wouldn't show it as it stands. Members can differ in their site and coverage, and their own records have the known errors."], "members": [{"member": "AlHMe2", "note": "2p3/2 of Al in CH3Al, bonded to C, and to 3 F of the surface; its own record has a doubt; its sort is unchecked against measurements", "r²SCAN": 82.46, "HSE06": 82.53, "PBEsol": 82.18}, {"member": "AlMe3", "note": "2p3/2 of Al in CH3Al, bonded to C, and to 3 F of the surface; its own record has a doubt; its sort is unchecked against measurements", "r²SCAN": 82.49, "HSE06": 82.57, "PBEsol": 82.22}], "agreement": {"all methods": {"on_each_member's_sign": {"agree": 2, "disagree": 0}, "on_each_pair's_order": {"agree": 0, "disagree": 0, "too_close_to_tell": 1}}, "HSE06 against r²SCAN": {"on_each_member's_sign": {"agree": 2, "disagree": 0}, "on_each_pair's_order": {"agree": 0, "disagree": 0, "too_close_to_tell": 1}, "mean_difference": 0.075, "mean_absolute_difference_in_changes_between_members_as_percent_of_their_mean_size": null}, "PBEsol against r²SCAN": {"on_each_member's_sign": {"agree": 2, "disagree": 0}, "on_each_pair's_order": {"agree": 0, "disagree": 0, "too_close_to_tell": 1}, "mean_difference": -0.275, "mean_absolute_difference_as_percent_of_the_mean_size": 0.3, "mean_absolute_difference_in_changes_between_members_as_percent_of_their_mean_size": null}}}, {"quantity": "shift of the named atom's line from the free molecule's, in eV", "methods_and_checks": ["Plane-wave PAW DFT in VASP 6.6.1, as the difference of total energies with and without a core hole, corrected on a surface for the hole's periodic images. Each functional takes the same structure, which r²SCAN+rVV10 in our DFT code relaxed, mostly from a learned potential's proposal. Each element's binding energies are tied to one measured line, so the functionals' agreement on their size shows little, and it's their changes between members that test them. The runs have a frozen core, and on our test molecules r²SCAN's 2p shifts of Al, Si, P and S were on average 6 to 7% larger than all-electron PySCF's, by up to 0.6 eV, and some metals' were off by as large a share or more. A small shift whose initial- and final-state parts nearly cancel can be off by a larger one. A member with unlike atoms of an element gives the sort that its note names. Unless the quantity names an element, that atom can be of another element from one member to the next, as the one that binds comes first. Outside metals each face has its own zero, its vacuum level, so a change of binding energy between faces includes that of their potentials, and spectra wouldn't show it as it stands. Members can differ in their site and coverage, and their own records have the known errors."], "members": [{"member": "AlHMe2", "note": "2p3/2 of Al in CH3Al, bonded to C, and to 3 F of the surface; counted from free AlHMe2's Al bonded to H and 2 C; its own record has a doubt; its sort is unchecked against measurements", "r²SCAN": 2.65, "HSE06": 2.77, "PBEsol": 2.4}, {"member": "AlMe3", "note": "2p3/2 of Al in CH3Al, bonded to C, and to 3 F of the surface; counted from free AlMe3's Al bonded to 3 C; its own record has a doubt; its sort is unchecked against measurements", "r²SCAN": 3.15, "HSE06": 3.26, "PBEsol": 2.9}], "agreement": {"all methods": {"on_each_member's_sign": {"agree": 2, "disagree": 0}, "on_each_pair's_order": {"agree": 1, "disagree": 0}}, "HSE06 against r²SCAN": {"on_each_member's_sign": {"agree": 2, "disagree": 0}, "on_each_pair's_order": {"agree": 1, "disagree": 0}, "mean_difference": 0.115, "mean_absolute_difference_as_percent_of_the_mean_size": 4.0, "mean_absolute_difference_in_changes_between_members_as_percent_of_their_mean_size": 2.0}, "PBEsol against r²SCAN": {"on_each_member's_sign": {"agree": 2, "disagree": 0}, "on_each_pair's_order": {"agree": 1, "disagree": 0}, "mean_difference": -0.25, "mean_absolute_difference_as_percent_of_the_mean_size": 8.6, "mean_absolute_difference_in_changes_between_members_as_percent_of_their_mean_size": 0.0}}}, {"quantity": "C 1s binding energy from the clean face's vacuum level, in eV", "methods_and_checks": ["Plane-wave PAW DFT in VASP 6.6.1, as the difference of total energies with and without a core hole, corrected on a surface for the hole's periodic images. Each functional takes the same structure, which r²SCAN+rVV10 in our DFT code relaxed, mostly from a learned potential's proposal. Each element's binding energies are tied to one measured line, so the functionals' agreement on their size shows little, and it's their changes between members that test them. The runs have a frozen core, and on our test molecules r²SCAN's 2p shifts of Al, Si, P and S were on average 6 to 7% larger than all-electron PySCF's, by up to 0.6 eV, and some metals' were off by as large a share or more. A small shift whose initial- and final-state parts nearly cancel can be off by a larger one. A member with unlike atoms of an element gives the sort that its note names. Unless the quantity names an element, that atom can be of another element from one member to the next, as the one that binds comes first. Outside metals each face has its own zero, its vacuum level, so a change of binding energy between faces includes that of their potentials, and spectra wouldn't show it as it stands. Members can differ in their site and coverage, and their own records have the known errors."], "members": [{"member": "AlHMe2", "note": "1s of C in CH3Al, bonded to 3 H and Al; its own record has a doubt; its sort is unchecked against measurements", "r²SCAN": 290.76, "HSE06": 290.87, "PBEsol": 290.8}, {"member": "AlMe3", "note": "1s of C in CH3Al, bonded to 3 H and Al; its own record has a doubt; its sort is unchecked against measurements", "r²SCAN": 290.85, "HSE06": 290.96, "PBEsol": 290.89}], "agreement": {"all methods": {"on_each_member's_sign": {"agree": 2, "disagree": 0}, "on_each_pair's_order": {"agree": 0, "disagree": 0, "too_close_to_tell": 1}}, "HSE06 against r²SCAN": {"on_each_member's_sign": {"agree": 2, "disagree": 0}, "on_each_pair's_order": {"agree": 0, "disagree": 0, "too_close_to_tell": 1}, "mean_absolute_difference_as_percent_of_the_mean_size": 0.0, "mean_absolute_difference_in_changes_between_members_as_percent_of_their_mean_size": null}, "PBEsol against r²SCAN": {"on_each_member's_sign": {"agree": 2, "disagree": 0}, "on_each_pair's_order": {"agree": 0, "disagree": 0, "too_close_to_tell": 1}, "mean_difference": 0.04, "mean_absolute_difference_as_percent_of_the_mean_size": 0.0, "mean_absolute_difference_in_changes_between_members_as_percent_of_their_mean_size": null}}}, {"quantity": "shift from the substrate's own line, of a surface atom that the species has changed, in eV", "methods_and_checks": ["Plane-wave PAW DFT in VASP 6.6.1, as the difference of total energies with and without a core hole, corrected on a surface for the hole's periodic images. Each functional takes the same structure, which r²SCAN+rVV10 in our DFT code relaxed, mostly from a learned potential's proposal. Each element's binding energies are tied to one measured line, so the functionals' agreement on their size shows little, and it's their changes between members that test them. The runs have a frozen core, and on our test molecules r²SCAN's 2p shifts of Al, Si, P and S were on average 6 to 7% larger than all-electron PySCF's, by up to 0.6 eV, and some metals' were off by as large a share or more. A small shift whose initial- and final-state parts nearly cancel can be off by a larger one. A member with unlike atoms of an element gives the sort that its note names. Unless the quantity names an element, that atom can be of another element from one member to the next, as the one that binds comes first. Outside metals each face has its own zero, its vacuum level, so a change of binding energy between faces includes that of their potentials, and spectra wouldn't show it as it stands. Members can differ in their site and coverage, and their own records have the known errors."], "members": [{"member": "AlHMe2", "note": "4f7/2 of surface Hf bonded to 4 O and 4 F; the mean of 1 at -0.86 and 1 at 1.07 in r²SCAN; its own record has a doubt; its sort is unchecked against measurements. At least one line's energy was slow to settle, probably as electrons drifted into a level that the hole pulls down, so every functional's value may include some or all of that transfer.", "HSE06": 0.0, "PBEsol": 0.2}, {"member": "AlMe3", "note": "4f7/2 of surface Hf bonded to 4 O and 4 F; the mean of 1 at -0.87 and 1 at 1.07 in r²SCAN; its own record has a doubt; its sort is unchecked against measurements. At least one line's energy was slow to settle, probably as electrons drifted into a level that the hole pulls down, so every functional's value may include some or all of that transfer.", "HSE06": -0.03, "PBEsol": 0.2}]}]}